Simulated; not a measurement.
{"formula": "Cs2K3TlBr6", "space_group": "C2/m", "property": "relaxed structure and formation energy", "method": {"name": "r²SCAN+rVV10", "program": "our DFT code"}, "notes": ["A learned potential took the relaxation's first steps, and DFT finished it. No distortion of lower symmetry was looked for, except any that an order of spins or orbitals brings, so the crystal may be unstable against one.", "The values with spin–orbit coupling rest on a further run, with no atom moved. All the others leave it out. In our tests on six compounds, our DFT code and VASP differed by 0.01 eV per atom on average in the coupling's effect on the formation energy.", "The hull is built from a list of measured and predicted phases of these elements, in the same method. Most of those were relaxed by a learned potential and then loosely by DFT, which in a few left the potential's cell as it was.", "Without spin–orbit coupling, which lowers free atoms of Tl, Pb, Bi and Po, the cohesive energy is too high.", "A label such as K1 counts that element's sites, in the structure's order.", "The formation energy is relative to bcc Cs, bcc K, hcp Tl and solid Br₂.", "Our list of phases has no other structure of this formula, so none was compared.", "Without spin–orbit coupling, the gap in r²SCAN+rVV10 of a halide of Tl or Pb is typically about 10% too narrow.", "With spin–orbit coupling a gap in r²SCAN+rVV10 is usually too narrow, so it needn't be nearer the real one than the gap without."], "structure": {"cell": {"a": 20.991, "b": 4.751, "c": 9.673, "beta": 104.55}, "sites": [["Cs", "4i", 0.3346, 0, 0.1688], ["K", "2a", 0, 0, 0], ["K", "4i", 0.3328, 0, 0.6635], ["Tl", "2c", 0, 0, 0.5], ["Br", "4i", 0.1599, 0, 0.1011], ["Br", "4i", 0.1668, 0, 0.5639], ["Br", "4i", 0.4931, 0, 0.7474]], "relaxed_in": "r²SCAN+rVV10", "before_relaxation": {"source": "a calculated one from the Alexandria database", "space_group": "C2/m", "cell": {"a": 21.409, "b": 4.885, "c": 9.852, "beta": 103.72}, "sites": [["Cs", "4i", 0.3345, 0, 0.17], ["K", "2a", 0, 0, 0], ["K", "4i", 0.3341, 0, 0.6644], ["Tl", "2c", 0, 0, 0.5], ["Br", "4i", 0.1602, 0, 0.0982], ["Br", "4i", 0.1664, 0, 0.5648], ["Br", "4i", 0.4944, 0, 0.7469]]}}, "values": {"formation_energy_eV_per_atom": -1.803, "energy_above_hull_meV_per_atom": 32, "cohesive_energy_eV_per_atom": 3.1, "band_gap_eV": 4.21, "gap_is_direct": false, "least_direct_gap_eV": 4.28, "density_g_per_cm3": 3.79, "volume_Å3_per_atom": 38.91, "magnetic_order": "none", "formation_energy_with_spin_orbit_eV_per_atom": -1.787, "band_gap_with_spin_orbit_eV": 3.92, "least_direct_gap_with_spin_orbit_eV": 3.92, "dimensions_of_bonding": 3, "is_polar": false, "nearest_neighbours_Å": {"K–Br": 3.24, "Tl–Br": 3.4, "Cs–Br": 3.5}, "neighbours": {"Cs": "6 Br at 3.50 to 3.56 Å [CsBr₆ octahedron, angles 84 to 96°]", "K1": "6 Br (2 at 3.25 and 4 at 3.39 Å) [KBr₆ octahedron, angles 86 to 94°]", "K2": "6 Br at 3.24 to 3.37 Å [KBr₆ octahedron, angles 86 to 94°]", "Tl": "6 Br at 3.40 Å [TlBr₆ octahedron, angles 84 to 96°]", "Br1": "3 K (1 at 3.25 and 2 at 3.27 Å) and 3 Cs (2 at 3.55 and 1 at 3.56 Å)", "Br2": "3 K (2 at 3.24 and 1 at 3.37 Å), 1 Tl at 3.40 Å and 2 Cs at 3.52 Å", "Br3": "3 K (1 at 3.26 and 2 at 3.39 Å), 2 Tl at 3.40 Å and 1 Cs at 3.50 Å"}, "lowest_mixture_of_other_formulas": [{"formula": "KBr", "space_group": "Fm-3m", "share_of_atoms": 0.5, "formation_energy_eV_per_atom": -1.979, "structure_is_from": "the Materials Project"}, {"formula": "CsBr", "space_group": "Pm-3m", "share_of_atoms": 0.333, "formation_energy_eV_per_atom": -2.06, "structure_is_from": "the Materials Project"}, {"formula": "TlBr", "space_group": "Pm-3m", "share_of_atoms": 0.167, "formation_energy_eV_per_atom": -0.954, "structure_is_from": "the Materials Project"}], "energy_above_that_mixture_meV_per_atom": 32}, "notes_on_the_results": {"notes": ["Through its 6 Br, Tl shares edges with 2 Tl. That count leaves out Cs and K.", "No moments survive from a start with parallel spins.", "The band gap is indirect, from the zone-boundary point k = (1, 0, −0.5) to the zone-boundary point k = (0, 0, 0.5). The least direct gap lies at the zone-boundary point k = (0, 0, 0.5). Here k is in the reciprocal axes of the conventional cell."], "on_the_method": {"known_error": "On compounds with a large volume per atom in our tests, it missed measured formation enthalpies by 0.06 eV per atom and volumes by 1.7% on average. Its competing phases and elements may have used any of our builds. Put on one zero, their energies agreed within 0.13 meV per atom in nine of ten, but about one magnetic run in fifty ended in another state."}}, "run_times": {"relaxation_and_ground_state": ["The learned potential PET-MAD, first guess at the structure, which DFT may not use (12 atoms): 5 s on 4 vCPUs (AMD EPYC).", "Our DFT code, r²SCAN+rVV10 single point, 2 runs (12 atoms): 11 s (15 k-points) and 22 s (24 k-points, spin-polarised) on 4 vCPUs (Intel Xeon).", "Our DFT code, r²SCAN+rVV10 relaxation, 2 runs (12 atoms): 7 s (24 k-points, 6 steps) and 8 s (96 k-points, 2 steps) on 16 vCPUs (Intel Xeon).", "Our DFT code, r²SCAN+rVV10 single point with band energies, 2 runs (12 atoms, 24 k-points): 8 s (bands at 48 k-points) and 24 s (bands at 76 k-points) on 16 vCPUs (Intel Xeon).", "Our DFT code, r²SCAN+rVV10 single point with band energies (12 atoms, 24 k-points, bands at 11 k-points): 12 s on 4 vCPUs (Intel Xeon).", "Our DFT code, r²SCAN+rVV10+SOC single point with band energies, 2 runs (12 atoms, 15 k-points): 11 s (with a search for the band edges over many further k-points) and 12 s (bands at 12 k-points) on 16 vCPUs (Intel Xeon).", "Together these used 22 vCPU-minutes."]}}